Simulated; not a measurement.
{"formula": "Co2NiPtN", "space_group": "P4/mmm", "property": "orbital make-up of the electronic states", "method": {"name": "r²SCAN, with Löwdin's projections of the states", "program": "our DFT code", "known_error": "In our tests on 61 crystals, our DFT code and VASP agreed within 0.05 eV on a centre and 1 point on a share nine times in ten, but another choice of orbitals often changes a share by 10 to 60% of itself, and typically moves a centre by 0.1 eV, or by 0.3 for an early metal's d and 0.7 for a metal's p."}, "notes": ["Our DFT code projects the states on free atoms' orbitals, made orthogonal by Löwdin's method, and our own script averages over energy, so counts and shares are approximate.", "A shell's centre is the mean energy of the middle 80% of its filled states, over all its element's atoms, and its marks are the means around their 10% and 90% points. Its count includes its share of the bonds, so a formally empty shell has one too.", "What a shell has below the lowest energy that is counted, as in the 2s bands of N, O and F, is left out, so its count can be short.", "Energies are from the Fermi level, and states are counted down to −12 eV. A shell may have gaps between its marks, so its centre is a mean and needn't be a level. Weight in a distant band can pull a mark far out, and the centre too.", "Densities of states are of both spins, and are converged to about 5%, except beside narrow peaks and in dips. Those at the Fermi level are averaged over about 0.1 eV, so beside a steep edge they take in its tail.", "The rest of the states lies in shells that aren't named, such as most elements' outer s, or in no orbital, as between the atoms. Most metals' empty p shells aren't projected on, so their neighbours' counts and shares take in part of that weight.", "These states are calculated without spin–orbit coupling, which would split Pt 5d.", "The remaining notes are on the crystal's structure and ground state.", "r²SCAN can give a metal moments that are too large, or that the real one lacks, and can choose the wrong order."], "structure": {"cell": {"a": 3.773, "c": 3.834}, "sites": [["Co", "2e", 0, 0.5, 0.5], ["Ni", "1a", 0, 0, 0], ["Pt", "1c", 0.5, 0.5, 0], ["N", "1b", 0, 0, 0.5]], "relaxed_in": "r²SCAN", "starting_structure": "a calculated one from the Alexandria database"}, "values": {"filled_shells": {"Co 3d": {"electrons_per_atom": 7.5, "centre_eV": -2.91, "lower_mark_eV": -5.7, "upper_mark_eV": -0.8}, "Ni 3d": {"electrons_per_atom": 8.7, "centre_eV": -2.28, "lower_mark_eV": -4.9, "upper_mark_eV": -0.8}, "Pt 5d": {"electrons_per_atom": 9.2, "centre_eV": -3.16, "lower_mark_eV": -5.1, "upper_mark_eV": -1.0}, "N 2p": {"electrons_per_atom": 4.4, "centre_eV": -6.76, "lower_mark_eV": -8.5, "upper_mark_eV": -2.3}}, "states_at_the_fermi_level_per_eV_per_atom": 0.83, "mean_states_per_eV_per_atom_in_ranges_from_the_fermi_level": {"−1.5 to 0 eV": 1.1, "−0.3 to 0 eV": 0.58, "0 to 0.3 eV": 1.18, "0 to 1.5 eV": 0.7}, "shares_at_the_fermi_level_percent": {"Co 3d": 61, "Ni 3d": 21, "Pt 5d": 12, "N 2p": 4, "the rest": 3}, "states_at_the_fermi_level_per_eV_per_atom_of_its_element": {"Co 3d": 1.26, "Ni 3d": 0.85, "Pt 5d": 0.49, "N 2p": 0.15}}, "ground_state": {"method": "r²SCAN", "program": "our DFT code", "energy_above_hull_meV_per_atom": 75, "magnetic_order": "ferromagnetic"}, "notes_on_the_results": {"notes": ["Within 1.5 eV of the Fermi level the density of states, per eV and atom and averaged over about 0.1 eV, is highest (1.87) at the lower end of that range. Within 1.5 eV of the Fermi level it is lowest (0.32) at the upper end of that range."]}, "run_times": {"this_property": ["Our DFT code, r²SCAN single point with density of states (5 atoms, 900 k-points, 17×17×17 k-mesh for the density of states, spin-polarised): 77 s on 16 vCPUs (Intel Xeon)."]}}